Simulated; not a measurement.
{"formula": "Sr3Ca2Sb3", "space_group": "P6_3/mcm", "property": "magnetic moments under pressure", "method": {"name": "r²SCAN+rVV10, from cells of slightly less and more volume with the shape and atoms relaxed, at 0 K", "program": "dft", "known_error": "In our tests of r²SCAN on three strongly magnetic metals, the net moment's fall with pressure was within 12% of the measured one in two of them, but three times too small in YFe₂, and in 29 crystals whose d ln m/d ln V was 1 or more, another meta-GGA found no magnetic order in half, and typically differed by a factor of two in the rest."}, "notes": ["The values leave out spin–orbit coupling."], "caution": "The crystal's structure or ground state is in some doubt; see the notes after the results.", "structure": {"cell": {"a": 9.364, "c": 7.085}, "sites": [["Sr", "6g", 0.2536, 0, 0.25], ["Ca", "4d", "1/3", "2/3", 0], ["Sb", "6g", 0.6075, 0, 0.25]], "relaxed_in": "r²SCAN+rVV10", "starting_structure": "a calculated one from the Alexandria database"}, "values": {"log_moment_slope_with_log_volume": -0.06, "hydrostatic_bulk_modulus_GPa": 35.5}, "ground_state": {"method": "r²SCAN+rVV10", "program": "dft", "energy_above_hull_meV_per_atom": 15, "magnetic_order": "ferromagnetic", "kind_of_order_is_decided_in_this_method": false}, "notes_on_the_results": {"notes": ["With 2% less and more volume (steps of 0.02 in ln V), and the shape and atoms relaxed, in the same magnetic order, the pressure changes by +0.74 and −0.68 GPa, which is a bulk modulus of 35.5 GPa. Each 1% of volume changes a by 0.25% and c by 0.50%.", "The integral of the spin density's size, which is 0.13 μB per atom, changes by +0.10% when squeezed and by −0.13% when stretched, so d ln m/d ln V is −0.06. The net moment changes by +0.002 and −0.003 μB per formula unit.", "The remaining notes are on the crystal's structure and ground state.", "The magnetic order is undecided, since a rougher run with opposed spins, which are slight within the atomic spheres, ended near or below parallel spins and wasn't followed up. DFT often gives a metal weak moments that the real one lacks, so this one's may not be real.", "The ground state's bands, in r²SCAN+rVV10, touch or overlap only slightly, and that functional can close a real gap."]}, "run_times": {"this_property": ["r²SCAN+rVV10 relaxation in a fixed cell, 5 runs (16 atoms, 189 k-points, spin-polarised): from 30 s (1 step) to 61 s (4 steps) on 16 vCPUs (AMD EPYC), summing to 3.5 min."]}}